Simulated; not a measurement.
{"fragment": "CH3C(NH)NH2", "formula": "C2H6N2", "face": "CoAl(110)", "about": "Part of a network of reactions for the thermal atomic layer deposition of CoAl on itself. The slab was cut from the crystal at rev-vdW-DF2's lattice (a = 2.839 Å), and is 6.2 Å thick, with its lowest 50% of atoms held and Al and Co outermost. It's the face that NiAl and RhAl have lowest in rev-vdW-DF2, and its surface energy is 5% above that of CoAl's own lowest, (210), at the middle of the film's range of chemical potentials. In rev-vdW-DF2's tests of this slab with Cl, CO and an adatom, a finer k-mesh than the energies' moved an energy of adsorption by up to 0.02 eV (0.8%), a wider cell (where the site was the same) by 0.006 eV (0.3%), and more held layers by 0.04 eV (1.9%), where the percentages are of those energies' mean size. The clean slab has no moment in rev-vdW-DF2, but r²SCAN+rVV10 has a magnetic state that is 41 meV an atom lower, which isn't used.", "method": "Plane-wave PAW DFT. rev-vdW-DF2 made the structures and vibrations, from starts that learned potentials proposed, and r²SCAN+rVV10, optB88-vdW and RPBE are single points on those structures. optB88-vdW is close kin to rev-vdW-DF2, so their agreement shows little, and RPBE has no dispersion, so it binds large fragments too weakly. A star marks what is adsorbed. Each fragment is alone in its cell on a clean face, where a film that grows is crowded and rough. Energies are electronic, with no zero-point energy unless they say so. The slab is Al32Co32, with its lowest 32 atoms held, in a cell of 0.91 nm² by 25 Å, with a dipole correction. Its k-mesh is 2×2 shifted for structures and 3×3 shifted for energies, which are extrapolated from a Gaussian smearing of 0.2 eV. Each energy had a search for lower electronic states. rev-vdW-DF2's also tested for a magnet, and the other methods have spin only where it found one. Free molecules and solids were relaxed in rev-vdW-DF2 too, in cells and meshes of their own, and each method has one cutoff for them and the slab. Atoms count as bonded within 1.22 times the sum of their covalent radii plus 0.1 Å, and hollows of different stacking aren't told apart. Wavenumbers are with the slab held still, so by the reduced mass the stretch of a bond to one of its atoms is too low, by up to about half where that atom is much the lighter.", "search": "The learned potential PET-MAD relaxed 112 starts, which were made by docking it at random sites. It then tried 64 changes to the lowest. Another learned potential relaxed 144 more starts. DFT relaxed 5 of the proposed structures.", "known_errors": ["Against 9 binding energies of H, O and small molecules on Ru, Rh and Ir, derived from measurements, the mean absolute error was 0.33 eV (29% of the mean size) in rev-vdW-DF2, 0.49 (43%) in r²SCAN+rVV10, 0.33 (29%) in optB88-vdW and 0.29 (25%) in RPBE. In rev-vdW-DF2, all of them were too strong. RPBE's error is mostly that of NH₃ and two alkanes, which it binds too weakly or not at all. In rev-vdW-DF2, 7 differences between them of over 0.2 eV (0.61 on average) were 25% off, and 100% had the right sign. So rev-vdW-DF2 missed our pass mark (0.2 eV and 25%, with differences under 50% off and 85% right in sign). Trends between faces are barely tested. No measured case had a halogen, a precursor or a large ligand, or was on Mo or a compound.", "A random 75 early fragments were searched again, about three times as hard and from another seed. In rev-vdW-DF2 that found a state over 0.1 eV lower (3% of a mean formation energy) in 6 of them, by at most 0.8 eV. The larger ones among them had had about 50 to 65 starts on PET-MAD, where later ones have 112."], "adsorption_energy_eV": {"reaction": "CH3C(NH)NH2(g) → CH3C(NH)NH2*", "rev-vdW-DF2": -1.79, "r²SCAN+rVV10": -2.14, "optB88-vdW": -1.71, "RPBE": -0.54, "range": "1.60 eV, 104% of their mean size (0.43 eV without RPBE)", "signs": "agree"}, "formation_energy_eV": {"reaction": "2 CH4(g) + 2 NH3(g) → CH3C(NH)NH2* + 4 H2(g)", "rev-vdW-DF2": 1.01, "r²SCAN+rVV10": 1.04, "optB88-vdW": 1.05, "RPBE": 2.65, "range": "1.64 eV, 114% of their mean size (0.04 eV without RPBE)", "signs": "agree"}, "desorption": {"about": "Whole, by detailed balance with an ideal gas, assuming that every collision sticks with no barrier, on 15 sites a nm². It may react sooner. The adsorbate's atoms vibrate harmonically on a rigid slab, with imaginary modes and those under 50 cm⁻¹ raised to that, which understates the entropy of what is loosely bound.", "°C": [200, 300, 400], "rev-vdW-DF2_zero_point_change_on_adsorbing_eV": 0.07, "free_energy_of_adsorption_at_10_Pa_eV": {"rev-vdW-DF2": [-0.29, 0.01, 0.31], "r²SCAN+rVV10": [-0.64, -0.33, -0.03], "optB88-vdW": [-0.22, 0.09, 0.39]}, "log10_rate_constant_per_s": {"rev-vdW-DF2": [0.9, 4.1, 6.3], "r²SCAN+rVV10": [-2.8, 1.0, 3.7], "optB88-vdW": [1.7, 4.8, 6.9], "range": [4.5, 3.8, 3.2]}, "unbound_at_this_structure_or_too_weakly_bound_for_a_rate_in": ["RPBE"]}, "in_rev-vdW-DF2": {"bonded": "C to 1 Co; N to 1 Al and 1 Co; N to 1 Co", "bonds_to_the_slab_Å": {"C5–Co(s)": [2.04], "N6–Al(s)": [1.99], "N6–Co(s)": [1.99], "N8–Co(s)": [2.02]}, "own_bonds_Å": {"C1–C5": 1.51, "C5–N6": 1.39, "C5–N8": 1.48}, "bader_charge_e": -0.65, "bader_charges_e": {"C1": 0.02, "C5": 0.52, "N6": -1.33, "N8": -1.0}, "work_function_eV": {"clean": 5.0, "with_it": 3.73}, "d_band_centre_of_the_bonded_atoms_when_clean_eV": -0.72, "largest_move_of_a_slab_atom_Å": 0.23, "wavenumbers_cm-1": "121 138 181 246 256 326 366 472 505 543 621 758 807 957 982 1025 1061 1134 1258 1309 1354 1422 1433 1561 2894 2983 3017 3285 3334 3365", "poses_and_their_eV_above_it_on_the_structures_mesh": [["C to 1 Co; N to 1 Al and 1 Co; N to 1 Co", 0.0], ["C to 1 Co; N to 1 Al and 1 Co; N to 1 Al", 0.07], ["C to 1 Co; N to 1 Al and 2 Co; N to 1 Al", 0.14], ["N to 1 Co (×2)", 0.26], ["C to 1 Al; N to 1 Al and 1 Co; N to 1 Co", 0.43]], "structure_Å": "C1 0.00 0.00 3.01; H2 0.54 0.96 2.94; H3 -0.54 -0.05 3.97; H4 0.75 -0.80 3.00; C5 -0.96 -0.14 1.86; N6 -1.79 0.93 1.54; H7 -1.63 1.77 2.10; N8 -1.76 -1.38 1.86; H9 -2.59 -1.28 2.45; H10 -1.21 -2.17 2.23; Co(s) -0.58 0.61 0.00; Al(s) -3.11 0.79 0.06; Co(s) -2.17 -1.62 -0.11"}, "run_times": ["a search for a fragment's poses with the learned potential PET-MAD (74 atoms): 297 s on 16 vCPUs (AMD EPYC).", "relaxations with a learned potential, and not DFT (74 atoms): 23 s on one shared H100.", "rev-vdW-DF2 relaxation of a slab, 6 runs (64 to 74 atoms): 17 to 133 s each on 16 vCPUs (AMD EPYC, Intel Xeon).", "rev-vdW-DF2 single point on a slab, with a search for lower electronic states, 4 runs (64 to 74 atoms): 11 to 377 s each on 16 vCPUs (AMD EPYC).", "r²SCAN+rVV10 single point on a slab, with a search for lower electronic states, 2 runs (64 to 74 atoms): 66 to 107 s each on 16 vCPUs (AMD EPYC).", "optB88-vdW single point on a slab, with a search for lower electronic states, 2 runs (64 to 74 atoms): 23 to 51 s each on 16 vCPUs (AMD EPYC, Intel Xeon).", "RPBE single point on a slab, with a search for lower electronic states, 2 runs (64 to 74 atoms): 18 to 35 s each on 16 vCPUs (AMD EPYC, Intel Xeon).", "rev-vdW-DF2 force constants of an adsorbate by finite differences in the DFT code, 2 runs (74 atoms): 251 to 465 s each on 16 vCPUs (AMD EPYC, Intel Xeon)."]}